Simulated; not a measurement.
{"formula": "Cs4NaAg3F12", "space_group": "I4/mmm", "property": "altermagnetism and spin splitting", "method": {"name": "r²SCAN", "program": "dft", "known_error": "Its classing of a given order agreed with a second analysis for all 137 antiferromagnets in our tests, so it is as sure as the calculated order and structure."}, "notes": ["The remaining notes are on the crystal's structure and ground state.", "r²SCAN can choose the wrong magnetic order, or give one to a crystal that really has none."], "caution": "The crystal's structure or ground state is in some doubt; see the notes after the results.", "values": {"is_altermagnet": false, "largest_spin_moment_within_a_sphere_μB": 0.84}, "structure": {"cell": {"a": 8.987, "c": 8.669}, "sites": [["Cs", "8f", 0.25, 0.25, 0.25], ["Na", "2a", 0, 0, 0], ["Ag", "2b", 0, 0, 0.5], ["Ag", "4c", 0, 0.5, 0], ["F", "4d", 0, 0.5, 0.25], ["F", "4e", 0, 0, 0.2587], ["F", "8i", 0.2689, 0, 0], ["F", "8j", 0.2637, 0.5, 0]], "relaxed_in": "r²SCAN", "starting_structure": "a calculated one from the Alexandria database"}, "ground_state": {"method": "r²SCAN", "program": "dft", "energy_above_hull_meV_per_atom": 0, "magnetic_order": "antiferromagnetic"}, "notes_on_the_results": {"notes": ["In the calculated order, spins are opposed in all of the Ag2–Ag2 pairs at 4.33 Å and in none of the Ag1–Ag2 pairs at 4.49 Å. An element's sites are numbered as they come in the structure. The real crystal's pattern can be another.", "It isn't an altermagnet, since a translation takes one spin's atoms to the other's, which makes the two spins' bands the same at every k-point. None of the orders that were searched is one.", "The remaining notes are on the crystal's structure and ground state.", "The crystal's relaxation began in space group Im-3m with 20 atoms in the primitive cell, and didn't keep that symmetry.", "Against the structure on which the magnetic orders were first compared, the lowest one's relaxation strains the crystal by up to 2.1% and shifts atoms by up to 0.12 Å.", "Without a U, the gap in r²SCAN of a compound with moments on an open d shell can be several times too narrow."]}}